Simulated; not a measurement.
{"material": "amorphous In₆₂Ge₁₈Sn₁₃Zn₇ oxide", "family": "amorphous oxide semiconductors", "design": {"base": "In", "second": "Sn", "second_percent": 13, "third": "Zn", "third_percent": 7, "fourth": "Ge", "fourth_percent": 18}, "nominal_atomic_percent": {"Ge": 6.87, "In": 23.66, "O": 61.83, "Sn": 4.96, "Zn": 2.67}, "method": "One cell of this glass, which learned potentials quenched from the melt and DFT then relaxed. One cell's values scatter about the glass's. Springs kept the hot anions from pairing. So fast a quench leaves more disorder than a real glass has, and the composition may really crystallise or unmix. VASP then calculated the cells in r²SCAN+rVV10 at one k-point, without spin. A cell counts as relaxed if no force is over 0.15 eV/Å. A learned potential proposes how the ions follow a strain or a field, and directions in which it slides are pinned. That can leave one cell's modulus a fifth too high. The moduli are Voigt's averages, an upper bound. Neighbours are counted within 1.32 times the cation's usual distance to its three nearest anions, and their means are over the cations. The mean bond length averages each kind of bond's median. The formation energy is from the elements' crystals and molecules, whose runs had their own cutoff and k-meshes, with no correction. The electrons' responses are plain r²SCAN's. ε∞ is from our DFT code, by perturbation theory on a 3×3×3 mesh, with the cells as VASP had relaxed them. The ions' part of κ is VASP's, with Born charges from a finite field at one k-point. The spectrum is VASP's, of independent electrons on a 3×3×3 mesh, with the empty bands raised by HSE06's shift. Tauc's line is fitted where α is 30,000 to 200,000 per cm, and no gap is given where it ends well below the cells' lowest transitions. The index is at 633 nm, from our DFT code's ε∞, with that spectrum's dispersion.", "check_against_measurements": {"summary": "Against measurements on dense films and bulk glasses of oxides and oxynitrides, this method's mean error, and its root-mean-square error in a change, were: density 1% low and 5% (45 cases); Young's modulus 18% low and 21% (29 cases); index 1% high and 3% (34 cases); dielectric constant κ 3% low and 37% (76 cases); Tauc gap 13% low and 23% (31 cases, and 1 with no value). Over amorphous materials of all sorts, they were 1% high and 2% for 50 bond lengths, and 1% high and 13% for 53 coordination numbers. No formation energy or thermal conductivity was compared. Those cases had ε∞ from VASP's finite field at one k-point, so the index and κ with our DFT code's ε∞ haven't been compared with measurements.", "properties": {"density": {"bar": "met", "least_change_taken_as_resolved": "12%"}, "Young's modulus": {"bar": "missed, with an error in a change of 21% (23% among films), against a bar of 11% and 64% for predicting no change", "least_change_taken_as_resolved": "26%"}, "refractive index": {"bar": "missed, with an error in a change of 4.1% among films, against a bar of 3.5% and 19% for predicting no change", "least_change_taken_as_resolved": "7%"}, "dielectric constant κ": {"bar": "missed, with an error in a change of 37% (45% among films), against a bar of 15% and 90% for predicting no change", "least_change_taken_as_resolved": "57%"}, "mean bond length": {"bar": "missed, with an error in a change of 2.7% among films, against a bar of 2% and 22% for predicting no change", "least_change_taken_as_resolved": "4%"}, "mean coordination number": {"bar": "missed, with an error in a change of 13% (15% among films), against a bar of 10% and 69% for predicting no change", "least_change_taken_as_resolved": "17%"}}}, "atoms_in_the_cell": {"Ge": 7, "In": 24, "O": 63, "Sn": 5, "Zn": 3}, "density_g_per_cm3": 6.345, "youngs_modulus_gpa": 98.665, "mean_coordination": 5.487, "mean_bond_length_angstrom": 2.09, "formation_energy_ev_per_atom": -1.751, "static_dielectric_constant": 14.959, "refractive_index": 2.107, "bulk_modulus_gpa": 99.094, "shear_modulus_gpa": 36.979, "electronic_dielectric_constant": 4.211, "hse06_gap_between_levels_at_gamma_ev": 2.377, "failures": [], "structure_from_the_learned_potential": {"cubic_cell_side_angstrom": 11.002, "positions_angstrom": {"Ge": [[7.963, 2.23, 7.335], [4.765, 3.731, 0.791], [1.331, 7.345, 1.133], [5.377, 7.374, 7.388], [4.094, 9.836, 7.168], [9.134, 8.133, 2.384], [0.733, 6.926, 3.938]], "In": [[1.985, 2.24, 0.109], [0.706, 10.4, 8.942], [4.129, 6.121, 2.78], [7.437, 5.311, 8.154], [5.968, 8.932, 2.17], [1.733, 5.423, 6.339], [5.358, 1.719, 8.609], [1.088, 9.185, 6.211], [2.25, 1.36, 6.478], [7.943, 9.708, 6.913], [6.012, 9.942, 9.963], [6.922, 6.725, 4.714], [7.426, 0.902, 4.235], [9.907, 7.177, 7.234], [7.24, 4.161, 2.778], [2.766, 9.845, 0.661], [10.36, 10.792, 0.769], [7.917, 2.681, 10.665], [3.414, 4.219, 8.673], [0.111, 3.193, 8.439], [1.018, 10.193, 3.349], [4.196, 0.768, 3.875], [1.923, 3.711, 3.315], [4.872, 3.644, 5.616]], "O": [[8.313, 2.382, 3.2], [8.158, 7.721, 6.26], [1.717, 8.344, 4.42], [3.972, 2.392, 7.257], [0.548, 3.634, 6.406], [0.352, 1.136, 7.641], [7.866, 4.694, 10.098], [0.718, 6.615, 10.678], [10.837, 3.562, 3.831], [8.307, 5.138, 4.343], [9.234, 6.829, 9.292], [0.599, 6.258, 2.31], [2.871, 10.768, 2.62], [4.821, 10.095, 0.665], [3.908, 10.819, 5.722], [4.933, 3.559, 9.965], [2.106, 2.624, 9.153], [0.839, 9.042, 1.474], [6.05, 10.955, 2.87], [10.29, 9.401, 7.288], [1.072, 7.388, 7.336], [7.003, 0.767, 7.335], [6.624, 3.421, 7.44], [8.97, 2.41, 8.732], [10.194, 9.612, 10.112], [10.359, 8.253, 3.597], [2.12, 8.886, 9.857], [3.916, 2.063, 0.94], [5.136, 7.704, 3.626], [5.578, 4.904, 3.958], [3.365, 4.388, 1.847], [3.059, 7.552, 1.386], [6.478, 1.056, 10.297], [2.975, 2.454, 4.641], [5.791, 9.031, 6.78], [6.32, 2.901, 1.313], [8.696, 10.717, 5.265], [3.712, 8.012, 7.514], [3.732, 6.134, 9.71], [7.598, 7.867, 3.102], [8.715, 9.517, 1.347], [9.389, 1.601, 0.556], [6.037, 6.044, 6.472], [9.279, 5.086, 7.185], [9.022, 4.231, 1.452], [10.8, 3.855, 10.337], [6.621, 8.207, 0.184], [5.564, 5.4, 1.127], [8.977, 2.4, 5.903], [2.237, 5.686, 4.211], [10.882, 6.169, 5.303], [2.303, 10.283, 7.502], [1.517, 5.194, 8.445], [7.713, 9.439, 8.978], [10.588, 0.53, 2.686], [9.285, 7.074, 0.927], [0.918, 0.089, 5.228], [1.324, 0.279, 10.849], [5.735, 2.031, 4.6], [0.978, 2.815, 1.721], [4.6, 10.686, 8.65], [3.706, 4.99, 6.72], [6.231, 6.929, 8.856]], "Sn": [[2.069, 7.04, 9.135], [8.626, 8.401, 10.422], [9.701, 5.365, 10.84], [10.052, 2.549, 2.23], [9.807, 4.268, 5.381]], "Zn": [[5.556, 0.978, 1.146], [5.438, 6.561, 10.615], [10.223, 0.693, 6.011]]}}, "structure_relaxed_by_dft": {"cubic_cell_side_angstrom": 10.983, "positions_angstrom": {"Ge": [[7.947, 2.219, 7.316], [4.752, 3.719, 0.783], [1.335, 7.344, 1.118], [5.355, 7.342, 7.381], [4.076, 9.823, 7.152], [9.109, 8.118, 2.379], [0.734, 6.92, 3.924]], "In": [[1.949, 2.278, 0.072], [0.696, 10.388, 8.933], [4.117, 6.112, 2.784], [7.449, 5.307, 8.148], [5.94, 8.919, 2.186], [1.74, 5.412, 6.313], [5.344, 1.713, 8.596], [1.095, 9.187, 6.197], [2.215, 1.409, 6.482], [7.917, 9.678, 6.899], [5.996, 9.914, 9.953], [6.903, 6.71, 4.712], [7.424, 0.905, 4.216], [9.903, 7.165, 7.212], [7.231, 4.173, 2.755], [2.757, 9.861, 0.663], [10.332, 10.77, 0.769], [7.887, 2.659, 10.644], [3.414, 4.215, 8.651], [0.09, 3.195, 8.407], [1.029, 10.206, 3.349], [4.193, 0.786, 3.876], [1.925, 3.705, 3.306], [4.883, 3.651, 5.61]], "O": [[8.299, 2.398, 3.198], [8.138, 7.684, 6.263], [1.718, 8.345, 4.404], [3.975, 2.39, 7.232], [0.587, 3.595, 6.374], [0.318, 1.135, 7.643], [7.875, 4.676, 10.089], [0.71, 6.607, 10.644], [10.826, 3.585, 3.81], [8.287, 5.124, 4.352], [9.22, 6.801, 9.264], [0.599, 6.246, 2.291], [2.871, 10.781, 2.613], [4.809, 10.071, 0.668], [3.881, 10.792, 5.695], [4.949, 3.565, 9.933], [2.104, 2.61, 9.087], [0.837, 9.04, 1.481], [6.037, 10.938, 2.872], [10.261, 9.402, 7.256], [1.073, 7.395, 7.32], [6.987, 0.752, 7.318], [6.616, 3.42, 7.422], [8.949, 2.405, 8.723], [10.184, 9.564, 10.099], [10.336, 8.221, 3.597], [2.116, 8.876, 9.856], [3.891, 2.057, 0.894], [5.108, 7.697, 3.644], [5.567, 4.901, 3.948], [3.347, 4.386, 1.828], [3.063, 7.543, 1.39], [6.465, 1.045, 10.276], [2.981, 2.468, 4.636], [5.769, 9.001, 6.764], [6.305, 2.883, 1.318], [8.664, 10.671, 5.243], [3.691, 7.986, 7.527], [3.718, 6.112, 9.721], [7.575, 7.849, 3.105], [8.688, 9.506, 1.346], [9.367, 1.595, 0.554], [6.033, 6.009, 6.47], [9.305, 5.045, 7.191], [9.035, 4.237, 1.462], [10.832, 3.844, 10.327], [6.612, 8.18, 0.198], [5.575, 5.382, 1.144], [8.97, 2.385, 5.887], [2.241, 5.688, 4.192], [10.866, 6.153, 5.295], [2.295, 10.284, 7.503], [1.512, 5.191, 8.415], [7.699, 9.43, 8.964], [10.539, 0.52, 2.702], [9.265, 7.056, 0.925], [0.922, 0.114, 5.225], [1.307, 0.298, 10.826], [5.738, 2.033, 4.607], [0.989, 2.757, 1.738], [4.597, 10.663, 8.638], [3.712, 5.0, 6.706], [6.221, 6.914, 8.851]], "Sn": [[2.075, 7.038, 9.108], [8.605, 8.373, 10.397], [9.709, 5.349, 10.83], [10.039, 2.536, 2.233], [9.796, 4.249, 5.366]], "Zn": [[5.535, 0.973, 1.145], [5.432, 6.544, 10.612], [10.187, 0.644, 6.024]]}}, "run_times": ["r²SCAN response to a field in our DFT code, 4 runs (100 to 102 atoms): 29 to 34 s each on one H100."]}